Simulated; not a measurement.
{"property": "XPS core-level shifts at a defect", "host": "wurtzite ZnO", "formula": "ZnO", "space_group": "P6_3mc", "defect": "In on a site of Zn next to Li on a site of Zn", "symbol": "In_Zn–Li_Zn(0)", "charge": 0, "series": ["Core-level shifts of In in wurtzite ZnO", "Core-level shifts of Li in wurtzite ZnO", "Core-level shifts of the host's atoms around a guest on a site of Zn next to Li on a site of Zn in wurtzite ZnO"], "method": "Every value is calculated by DFT, and not measured, in the plane-wave PAW program VASP 6.6.1. The cell has 140 sites, on a lattice from r²SCAN in our DFT code, with one mean-value k-point, a cutoff of 410 eV, a finer grid for the density than usual and the PAW files In_d, Li_GW, O and Zn. The start is the lowest state of this charge in an earlier search of many sites, shapes and spins, in r²SCAN and HSE06. Its relaxation is in the meta-GGA r²SCAN, as a closed shell. That state's bonds, charges and core levels are used to choose at most three atoms, within 5.5 Å of the defect. On that structure, r²SCAN, the screened hybrid HSE06 and the GGA PBEsol give each one's binding energy as the difference of two total energies (ΔSCF), without and with a whole core hole. Its electron leaves the cell, the valence electrons relax, and the atoms and the other core electrons are held. The hole has no spin, and there is no spin–orbit coupling. Such an energy holds a constant of the PAW file, so only its shift is given, from a reference in the same supercell. Our own code aligns each cell with the perfect one by its far atoms' core levels, and takes out the potential of a charged defect's images, as Kumagai and Oba's point charges (Phys. Rev. B 89, 195205) in the crystal's calculated static permittivity. Bader charges are from critic2, with the smooth valence density summed in the whole density's basins, so they can differ from all-electron ones. The warm-ups start from neutral atoms' density, which in a charged cell draws a harmless warning from VASP's mixer (BRMIX).", "definitions": "A positive shift is to a higher binding energy. It's that between two peaks of one sample, with one Fermi level, in the limit of few defects. A defect that moves the Fermi level also moves all the peaks together, which isn't counted. A charged defect's own potential is counted, with no screening by free carriers or by a nearby defect of the other sign. The initial-state part is from the Kohn–Sham core level in the ground state, and the screening part is the rest, which is negative where the electrons screen the hole better than at the reference. The final state is the one that an SCF with a closed shell reached, and there are no satellites, widths or intensities. Few atoms lie beside a dilute defect, so a shift doesn't show that its peak could be seen. A small v is a vacancy.", "lab_check": "This method missed its lab check, whose mark was a mean miss of 25%. On 36 shifts of a host's atom with one or two known bonds changed, r²SCAN's mean miss was 0.63 eV, or 56% of the measured shifts' mean size (59% in HSE06 and 52% in PBEsol). Of the 34 that were measured at 0.3 eV or more, it gave 33 the right sign and 1 almost no shift, but it gave the smaller shift of Si–H in silicon the wrong sign. All are lines of O, C, Si, Ge or As, so no metal's line was checked, and none was measured at a lone defect in a bulk crystal. They are of the same bond at a surface, at an interface or in a film, where its strain, screening and charge differ. Our shift was too large in 13 of the 14 where our defect was charged (mostly O–H), and too small in 15 of the 22 where it was neutral. On 6 shifts between two forms of a guest, mostly in heavily doped or implanted samples, r²SCAN's mean miss was 2.55 eV (89%), with every sign right. Most of that miss is from two shifts in SiO₂ between forms of opposite charge, which it made about 2.5 times too large.", "known_error": "In our tests in r²SCAN, a cell about twice as large moved 35 shifts at 16 charged defects by a mean 0.02 eV (1.5% of their mean size) and at most 0.08, and 12 shifts at 6 neutral ones by a mean 0.04 eV (6%) and at most 0.15, at a deep defect in silicon. A cutoff of 600 eV with harder PAW files for the light elements moved 20 shifts by a mean 0.01 eV (0.7%). Like atoms' core levels in the perfect cells differ by up to 0.04 eV, and mostly by under 0.01, so a shift of under 0.1 eV means little. Searching 61 defects again, with three times the random moves, found a lower state at 7 of their 183 stable charges (4%).", "lines": [{"line": "In 3d", "atom": "In1", "which": "the defect's own In", "neighbours_in_r²SCAN": "4 O at 2.02 to 2.10 Å", "Bader_charge_in_r²SCAN_e": 1.8, "against": "the line of In_Zn(+1) in the same crystal", "shift_eV": {"r²SCAN": -0.51, "HSE06": -0.54, "PBEsol": -0.49}, "agreement_between_methods": "The three methods agree on the sign. They span 0.05 eV, or 10% of their mean size.", "parts_in_r²SCAN_eV": {"initial_state": -0.53, "screening": 0.02}, "alignment_and_images_included_in_r²SCAN_eV": -0.42, "reference_sites_in_r²SCAN": [{"neighbours": "4 O at 2.06 to 2.07 Å", "Bader_charge_e": 1.8}]}, {"line": "Li 1s", "atom": "Li2", "which": "the defect's own Li", "neighbours_in_r²SCAN": "4 O at 1.94 to 2.00 Å", "Bader_charge_in_r²SCAN_e": 0.86, "against": "the line of Li_Zn(-1) in the same crystal", "shift_eV": {"r²SCAN": 0.48, "HSE06": 0.5, "PBEsol": 0.45}, "agreement_between_methods": "The three methods agree on the sign. They span 0.05 eV, or 10% of their mean size.", "parts_in_r²SCAN_eV": {"initial_state": 0.5, "screening": -0.02}, "alignment_and_images_included_in_r²SCAN_eV": 0.49, "reference_sites_in_r²SCAN": [{"neighbours": "4 O at 1.97 to 1.98 Å", "Bader_charge_e": 0.86}]}, {"line": "O 1s", "atom": "O6", "which": "the O whose bonds the defect changes most, or one of several such, which is on or near a site of its own, 2.0 Å from the nearest part of the defect", "neighbours_in_r²SCAN": "2 Zn at 1.96 Å, 1 Li at 2.00 Å and 1 In at 2.02 Å", "Bader_charge_in_r²SCAN_e": -1.27, "against": "the line of O in the perfect crystal", "shift_eV": {"r²SCAN": -0.1, "HSE06": -0.05, "PBEsol": -0.13}, "agreement_between_methods": "The three methods don't settle the sign, as at least one is within 0.1 eV of zero. They span 0.08 eV.", "parts_in_r²SCAN_eV": {"initial_state": -0.11, "screening": 0.01}, "alignment_and_images_included_in_r²SCAN_eV": 0.07, "reference_sites_in_r²SCAN": [{"neighbours": "4 Zn at 1.97 to 1.98 Å", "Bader_charge_e": -1.27}]}], "structure_in_r²SCAN": {"shape": "One In lies on a 4-fold site of Zn, with 4 O at 2.02 to 2.10 Å. One Li lies on a 4-fold site of Zn, with 4 O at 1.94 to 2.00 Å. Those two atoms are 3.16 Å apart.", "largest_force_eV_per_Å": 0.02, "triplet_above_the_closed_shell_at_this_structure_and_k_point_eV": 2.03, "nearest_and_most_shifted_atoms": {"columns": "atom, x, y and z (Å from the defect's middle), Bader charge (e), and initial-state shift (eV; In 3d, Li 1s, O 1s and Zn 2p) from its own site in the perfect crystal, or for one of the defect's own atoms from its reference", "rows": ["In1 0.820 -0.474 1.264 +1.80 -0.53", "Li2 -0.820 0.474 -1.263 +0.86 +0.50", "O3 -2.398 -0.493 -1.841 -1.29 -0.74", "O4 -0.772 2.324 -1.843 -1.29 -0.74", "O5 0.856 -0.494 -1.741 -1.30 -0.43", "O6 -0.873 0.504 0.738 -1.27 -0.11", "O7 0.850 -2.465 0.730 -1.27 +0.45", "O8 2.559 0.496 0.727 -1.27 +0.45", "O9 0.853 -0.493 3.366 -1.27 +0.43", "Zn10 0.823 -0.471 -3.720 +1.27 -0.03", "Zn11 -2.376 -0.475 -3.776 +1.27 -0.20", "Zn12 -0.773 2.293 -3.779 +1.27 -0.20", "Zn13 -2.368 3.221 -1.233 +1.27 -0.20", "Zn14 -3.974 0.439 -1.228 +1.27 -0.20", "O15 -0.761 0.438 -4.451 -1.27 -0.12", "Zn16 0.841 -2.385 -1.300 +1.26 +0.04"]}, "references": {"In_Zn(+1)": "One In lies on a 4-fold site of Zn, with 4 O at 2.06 to 2.07 Å.", "Li_Zn(-1)": "One Li lies on a 4-fold site of Zn, with 4 O at 1.97 to 1.98 Å."}, "primitive_cell_Å": ["3.2354 0.0000 0.0000", "-1.6177 2.8020 0.0000", "0.0000 0.0000 5.2115"], "supercell_matrix": [[2, 4, -1], [1, -3, -1], [-4, -3, -1]], "nearest_image_Å": 12.4}, "run_times": ["r²SCAN relaxation in VASP, with core levels and a triplet's single point, 3 runs (140 atoms): 555 to 983 s each on 16 vCPUs (AMD EPYC).", "r²SCAN relaxation of the perfect cell in VASP, with core levels (140 atoms): 606 s on 16 vCPUs (AMD EPYC).", "r²SCAN single point in VASP, and its Bader charges in critic2, 4 runs (140 atoms): 454 to 525 s each on 16 vCPUs (AMD EPYC, Intel Xeon).", "r²SCAN single points without a core hole and with each, in VASP, from a semilocal warm-up, 4 runs (140 atoms): 457 to 2,375 s each on 16 vCPUs (AMD EPYC, Intel Xeon).", "HSE06 single point without a core hole, in VASP, from a semilocal warm-up, 4 runs (140 atoms): 999 to 1,661 s each on 16 vCPUs (AMD EPYC, Intel Xeon).", "HSE06 single point with a core hole, in VASP, from a semilocal warm-up, 6 runs (140 atoms): 1,052 to 1,996 s each on 16 vCPUs (AMD EPYC, Intel Xeon).", "PBEsol single points without a core hole and with each, in VASP, from a semilocal warm-up, 4 runs (140 atoms): 369 to 867 s each on 16 vCPUs (AMD EPYC).", "PBEsol single point without a core hole, in VASP, from a semilocal warm-up (140 atoms): 241 s on 16 vCPUs (AMD EPYC)."]}